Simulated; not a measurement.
{"formula": "FeAs", "space_group": "Pnma", "property": "Bader charges", "method": {"name": "r²SCAN, with Bader's analysis of the density", "program": "our DFT code", "known_error": "In our tests on over 100 crystals, our DFT code's and VASP's mean charges of an element differed by 0.01 e in the median, and by about 0.3 e at most, in perchlorates, where our DFT code's match a calculation with all the electrons."}, "notes": ["A Bader charge is not an oxidation state: in a salt it's usually smaller, and in an alloy it also counts how the atoms share the space.", "Our own script averages the atoms' charges, and gives any maximum of the density on a bond between two like atoms of a non-metal or metalloid to those atoms.", "Electrons between the atoms, as in an electride, count as an atom's unless the density has a maximum there.", "The remaining notes are on the crystal's structure and ground state.", "r²SCAN can give a metal moments that are too large, or that the real one lacks, and can choose the wrong order."], "structure": {"cell": {"a": 5.531, "b": 3.336, "c": 6.077}, "sites": [["Fe", "4c", 0.0041, 0.25, 0.2044], ["As", "4c", 0.2065, 0.25, 0.5745]], "relaxed_in": "r²SCAN", "starting_structure": "a measured one from the Crystallography Open Database"}, "values": {"mean_charges_e": {"Fe": 0.47, "As": -0.47}, "mean_basin_volumes_Å3": {"Fe": 10.7, "As": 17.3}}, "ground_state": {"method": "r²SCAN", "program": "our DFT code", "energy_above_hull_meV_per_atom": 0, "magnetic_order": "antiferromagnetic"}, "run_times": {"this_property": ["Our DFT code, r²SCAN single point with Bader charges (8 atoms, 792 k-points, spin-polarised): 40 s on 16 vCPUs (AMD EPYC)."]}}